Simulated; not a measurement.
{"formula": "Pd13Bi3", "space_group": "Amm2", "property": "relaxed structure and formation energy", "method": {"name": "r²SCAN", "program": "dft", "known_error": "On alloys and other crystals with few anions or none in our tests, it missed measured formation enthalpies by 0.05 eV per atom and volumes by 1.5% on average. Its competing phases and elements may have used any of our builds. Put on one zero, their energies agreed within 0.13 meV per atom in nine of ten, but about one magnetic run in fifty ended in another state."}, "notes": ["A learned potential took the relaxation's first steps, and DFT finished it. No distortion of lower symmetry was looked for, except any that an order of spins or orbitals brings, so the crystal may be unstable against one.", "The values with spin–orbit coupling rest on a further run, with no atom moved. All the others leave it out. In our tests on four compounds of Pb, formation energies lay 0.12 eV per atom below measured enthalpies on average without the coupling, and 0.03 below with it.", "The hull is built from a list of measured and predicted phases of these elements, in the same method. Most of those were relaxed by a learned potential and then loosely by DFT, which in a few left the potential's cell as it was.", "In our tests the cohesive energies of 22 transition metals missed by 0.4 eV per atom on average, and a compound carries its elements' errors in proportion.", "Without spin–orbit coupling, which lowers free atoms of Tl, Pb, Bi and Po, the cohesive energy is too high.", "The states at the Fermi level are averaged over about 0.1 eV.", "A label such as Pd1 counts that element's sites, in the structure's order.", "The formation energy is relative to fcc Pd (ferromagnetic in r²SCAN, unlike the real metal; the moments lower that metal by about 10 meV per Pd atom) and rhombohedral Bi.", "Our list of phases has no other structure of this formula, so none was compared."], "structure": {"cell": {"a": 8.285, "b": 7.891, "c": 8.188}, "sites": [["Pd", "2a", 0, 0, 0], ["Pd", "2a", 0, 0, 0.49], ["Pd", "2b", 0.5, 0, 0.4937], ["Pd", "4c", 0.2452, 0, 0.2604], ["Pd", "4d", 0, 0.2409, 0.2474], ["Pd", "4e", 0.5, 0.2274, 0.7674], ["Pd", "8f", 0.2472, 0.2437, 0.9995], ["Bi", "2b", 0.5, 0, 0.0566], ["Bi", "4c", 0.2319, 0, 0.731]], "relaxed_in": "r²SCAN", "before_relaxation": {"source": "a calculated one from the Alexandria database", "space_group": "Amm2", "cell": {"a": 8.326, "b": 7.988, "c": 8.274}, "sites": [["Pd", "2a", 0, 0, 0], ["Pd", "2a", 0, 0, 0.4887], ["Pd", "2b", 0.5, 0, 0.4929], ["Pd", "4c", 0.2467, 0, 0.2592], ["Pd", "4d", 0, 0.2407, 0.2464], ["Pd", "4e", 0.5, 0.2297, 0.7649], ["Pd", "8f", 0.2474, 0.244, 0.9984], ["Bi", "2b", 0.5, 0, 0.0518], ["Bi", "4c", 0.2322, 0, 0.7303]]}}, "values": {"formation_energy_eV_per_atom": -0.181, "energy_above_hull_meV_per_atom": 25, "cohesive_energy_eV_per_atom": 3.94, "band_gap_eV": 0.0, "states_at_fermi_level_per_eV_per_atom": 0.41, "unenhanced_sommerfeld_coefficient_mJ_per_K2_per_mol_of_atoms": 0.98, "density_g_per_cm3": 12.47, "volume_Å3_per_atom": 16.73, "magnetic_order": "none", "formation_energy_with_spin_orbit_eV_per_atom": -0.139, "band_gap_with_spin_orbit_eV": 0.0, "states_at_fermi_level_with_spin_orbit_per_eV_per_atom": 0.44, "dimensions_of_bonding": 3, "is_polar": true, "nearest_neighbours_Å": {"Pd–Bi": 2.69, "Pd–Pd": 2.75}, "neighbours": {"Pd1, Pd2 and Pd5": "10 Pd at 2.75 to 2.95 Å and 2 Bi at 2.75 to 2.92 Å [cuboctahedron]", "Pd3": "10 Pd at 2.84 to 2.91 Å and 2 Bi at 2.95 Å [cuboctahedron]", "Pd4": "1 Bi at 2.69 Å and 11 Pd at 2.77 to 3.01 Å [cuboctahedron]", "Pd6": "4 Bi (1 at 2.76, 2 at 2.87 and 1 at 2.97 Å) and 8 Pd at 2.83 to 3.04 Å [cuboctahedron]", "Pd7": "3 Bi (1 at 2.77, 1 at 2.88 and 1 at 2.92 Å) and 9 Pd at 2.81 to 3.04 Å [cuboctahedron]", "Bi1": "10 Pd at 2.69 to 2.97 Å", "Bi2": "11 Pd at 2.75 to 2.95 Å"}, "shortest_distances_of_other_pairs_Å": {"Bi–Bi": 3.47}, "lowest_mixture_of_other_formulas": [{"formula": "Pd5Bi", "space_group": "C2/m", "share_of_atoms": 0.75, "formation_energy_eV_per_atom": -0.195, "structure_is_from": "Alexandria"}, {"formula": "Pd3Bi", "space_group": "Pmma", "share_of_atoms": 0.25, "formation_energy_eV_per_atom": -0.239, "structure_is_from": "the Materials Project"}], "energy_above_that_mixture_meV_per_atom": 25}, "notes_on_the_results": {"notes": ["The relaxed crystal is itself among the listed phases, one from Alexandria.", "No lower state came from starting with parallel spins."]}, "run_times": {"relaxation_and_ground_state": ["The learned potential PET-MAD, first guess at the structure, which DFT may not use (16 atoms): 12 s on 4 vCPUs (AMD EPYC).", "r²SCAN single point, 4 runs (16 atoms): from 23 s (108 k-points, light settings) to 41 s (108 k-points, spin-polarised, light settings) on 4 vCPUs (AMD EPYC), summing to 2.1 min.", "r²SCAN single point (16 atoms, 360 k-points): 29 s on 16 vCPUs (AMD EPYC).", "r²SCAN relaxation (16 atoms, 150 k-points, 6 steps): 32 s on 16 vCPUs (AMD EPYC).", "r²SCAN single point with band energies (16 atoms, 192 k-points, bands at 160 k-points): 36 s on 16 vCPUs (AMD EPYC).", "r²SCAN single point with density of states (16 atoms, 64 k-points, 512-point k-mesh for the density of states): 22 s on 16 vCPUs (AMD EPYC).", "r²SCAN+SOC single point with density of states (16 atoms, 64 k-points, 512-point k-mesh for the density of states): 68 s on 16 vCPUs (AMD EPYC).", "Together these used 59 vCPU-minutes."]}}